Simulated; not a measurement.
{"formula": "Ca2MgMoN4", "space_group": "Pmn2_1", "property": "dielectric response", "method": {"name": "r²SCAN perturbation theory, at 0 K", "program": "dft", "known_error": "In our tests against measurements, in r²SCAN, electronic permittivities under 5, in transition metals' compounds, were typically 10% off (4 crystals), and static ones under 20 were 4% off (85, mostly measured at room temperature)."}, "notes": ["The indices and the reflectance, at normal incidence, hold well below the gap and above the vibrations, and the polarisability is by Clausius and Mossotti's relation. A single permittivity is a mean over directions, and the single index and the reflectance follow from the mean electronic permittivity. The principal indices are listed lowest first, and the birefringence is their spread.", "Tensors have x along a and y in the plane of a and b, and a Born tensor is that of the atom at its site's listed position, with a row for each direction of the field. An element's sites are numbered in the structure's order.", "The listed frequencies are harmonic, at Γ and transverse, with each degenerate set given once. Stability away from Γ wasn't calculated.", "The static permittivity is for a cell that keeps its shape, so it leaves out any part from a piezoelectric strain.", "The remaining notes are on the crystal's structure and ground state.", "The gap in r²SCAN is typically 20 to 30% too narrow, by our tests."], "caution": "Some of these results are doubtful; see the notes after them.", "values": {"static_permittivity": 10.6, "electronic_permittivity": 4.95, "ionic_permittivity": 5.66, "refractive_index": 2.23, "principal_refractive_indices": [2.19, 2.229, 2.259], "birefringence": 0.069, "reflectance_below_the_gap": 0.144, "electronic_polarisability_Å3_per_formula_unit": 16.6, "static_permittivity_tensor": [[11.3, 0, 0], [0, 9.04, 0], [0, 0, 11.5]], "electronic_permittivity_tensor": [[5.1, 0, 0], [0, 4.8, 0], [0, 0, 4.97]], "born_charges_e": [{"site": "Ca", "mean": 2.31, "tensor": [[2.01, 0.29, -0.07], [-0.29, 2.6, 0.12], [0.38, 0.34, 2.3]]}, {"site": "Mg", "mean": 2.14, "tensor": [[2.69, 0, 0], [0, 1.53, -0.13], [0, 0.53, 2.21]]}, {"site": "Mo", "mean": 3.3, "tensor": [[3.65, 0, 0], [0, 2.94, -0.3], [0, -0.28, 3.3]]}, {"site": "N1", "mean": -2.46, "tensor": [[-1.67, 0, 0], [0, -3.77, 0.77], [0, 1.02, -1.94]]}, {"site": "N2", "mean": -2.39, "tensor": [[-1.68, 0, 0], [0, -1.15, -0.12], [0, 0.03, -4.34]]}, {"site": "N3", "mean": -2.6, "tensor": [[-3.51, -1.32, -0.53], [-0.82, -2.38, -0.22], [-0.53, -0.33, -1.92]]}], "infrared_active_frequencies_cm-1": [147, 164, 166, 184, 204, 212, 219, 225, 250, 271, 284, 287, 297, 311, 335, 338, 345, 376, 384, 391, 429, 456, 467, 468, 472, 502, 541, 546, 625, 687, 729, 737, 765, 873, 883], "permittivity_that_each_adds": [0.02, 0.0, 0.0, 0.02, 0.05, 0.12, 1.04, 0.03, 0.05, 0.95, 0.53, 0.0, 0.03, 0.01, 0.01, 0.33, 0.0, 0.11, 0.01, 0.0, 0.08, 0.31, 0.03, 0.12, 0.15, 0.09, 0.01, 0.02, 0.74, 0.01, 0.24, 0.4, 0.12, 0.01, 0.03], "other_optical_frequencies_cm-1": [113, 148, 182, 208, 280, 324, 371, 462, 510, 687], "highest_polar_longitudinal_frequency_cm-1": 902}, "structure": {"cell": {"a": 7.074, "b": 6.424, "c": 5.386}, "sites": [["Ca", "4b", 0.2469, 0.1761, 0], ["Mg", "2a", 0, 0.3477, 0.4823], ["Mo", "2a", 0, 0.6615, 0.973], ["N", "2a", 0, 0.3949, 0.1008], ["N", "2a", 0, 0.6385, 0.635], ["N", "4b", 0.2274, 0.8066, 0.0479]], "relaxed_in": "r²SCAN", "starting_structure": "a calculated one from the Alexandria database"}, "ground_state": {"method": "r²SCAN", "program": "dft", "energy_above_hull_meV_per_atom": 35, "magnetic_order": "none"}, "notes_on_the_results": {"notes": ["Of the 5.66 that the ions add to the mean permittivity, 1.04 comes from the vibration at 219 cm⁻¹ (kinetic energy 63% Ca, 21% Mo and 13% N), 0.95 from that at 271 cm⁻¹ (70% Mg and 15% Mo) and 0.74 from that at 625 cm⁻¹ (80% N and 20% Mo). The lowest vibration that adds 0.1 or more is at 212 cm⁻¹ (90% Ca), and adds 0.12. The polar vibrations' mean frequency, weighted by what each adds and taken over inverse squares, is 313 cm⁻¹.", "The lowest optical vibration's kinetic energy is 48% Ca, 24% Mo and 22% N, and the highest one's 97% N.", "The stiffness against its softest strain is too small, or too uncertain, to tell whether the structure is mechanically stable."]}, "run_times": {"this_property": ["r²SCAN DFPT Γ-point phonons, permittivity and Born charges with their ground state (16 atoms, 72 k-points, further k-points of its own for the field's response): 46 s on 16 vCPUs (Intel Xeon)."]}}